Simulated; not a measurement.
{"formula": "C20H5F5", "space_group": "P-1", "property": "spin–orbit splittings at the band edges", "method": {"name": "r²SCAN with spin–orbit coupling", "program": "dft", "known_error": "In our tests on 11 semiconductors with no atom heavier than tellurium, r²SCAN's split-off energies were typically 5% under the measured ones (in Carrier and Wei, arXiv:cond-mat/0403409), while its gaps are usually too narrow, and its spin splittings have had only one test against measurement (Sakano et al., arXiv:1205.3005)."}, "notes": ["The bands, and so the gap, were made self-consistent with spin–orbit coupling, with no atom moved.", "The crystal has an inversion, which with time reversal keeps every level twofold, so no band's spins are split.", "Coordinates of k are in the reciprocal axes of the conventional cell.", "The remaining notes are on the crystal's structure and ground state.", "In a crystal of molecules, the gap in r²SCAN+rVV10 was typically 35 to 45% narrower than by G₀W₀ in our tests."], "values": {"r²SCAN_gap_without_the_coupling_eV": 2.01, "r²SCAN_gap_with_the_coupling_eV": 2.01, "valence_top_at": "zone-boundary point k = (0, 0, 0.5)", "conduction_bottom_at": "zone-boundary point k = (0, 0.5, −0.5)", "valence_spin_splitting_meV": 0, "valence_spin_splitting_coefficient_α_eV_Å": 0, "conduction_spin_splitting_meV": 0, "conduction_spin_splitting_coefficient_α_eV_Å": 0}, "structure": {"cell": {"a": 7.294, "b": 7.71, "c": 13.869, "alpha": 89.27, "beta": 96.71, "gamma": 112.35}, "sites": [["C", "2i", 0.0713, 0.0162, 0.2204], ["C", "2i", 0.0906, 0.1588, 0.2855], ["C", "2i", 0.1267, 0.0581, 0.1275], ["C", "2i", 0.1668, 0.3467, 0.258], ["C", "2i", 0.1829, 0.4916, 0.3229], ["C", "2i", 0.195, 0.6202, 0.3774], ["C", "2i", 0.2032, 0.2442, 0.0998], ["C", "2i", 0.2114, 0.7654, 0.4335], ["C", "2i", 0.2241, 0.3882, 0.1642], ["C", "2i", 0.2294, 0.9042, 0.4825], ["C", "2i", 0.2527, 0.0555, 0.5347], ["C", "2i", 0.2415, 0.5868, 0.8454], ["C", "2i", 0.26, 0.733, 0.9073], ["C", "2i", 0.2719, 0.1946, 0.5839], ["C", "2i", 0.2891, 0.34, 0.6402], ["C", "2i", 0.3015, 0.4696, 0.6939], ["C", "2i", 0.3173, 0.6179, 0.7556], ["C", "2i", 0.3535, 0.9166, 0.8798], ["C", "2i", 0.4137, 0.8054, 0.731], ["C", "2i", 0.4322, 0.9531, 0.792], ["H", "2i", 0.0137, 0.872, 0.2426], ["H", "2i", 0.0487, 0.1275, 0.3579], ["H", "2i", 0.1111, 0.946, 0.0769], ["H", "2i", 0.2457, 0.2767, 0.0274], ["H", "2i", 0.2832, 0.5332, 0.1434], ["F", "2i", 0.1478, 0.4116, 0.8725], ["F", "2i", 0.1885, 0.6991, 0.9927], ["F", "2i", 0.3703, 0.0587, 0.9383], ["F", "2i", 0.4921, 0.8422, 0.6481], ["F", "2i", 0.5281, 0.1296, 0.7686]], "relaxed_in": "r²SCAN+rVV10", "starting_structure": "a measured one from the Crystallography Open Database"}, "ground_state": {"method": "r²SCAN+rVV10", "program": "dft", "energy_above_hull_meV_per_atom": 555, "magnetic_order": "none"}, "notes_on_the_results": {"notes": ["Without the coupling, neither edge is a threefold level that lies clear of the other bands, so no split-off energy is given.", "The remaining notes are on the crystal's structure and ground state.", "Its volume ends 7% smaller than in the measured structure from which it began. The calculation leaves out thermal and zero-point expansion."]}, "run_times": {"this_property": ["r²SCAN single point, 2 runs (60 atoms): 11 s (18 k-points) and 23 s (60 k-points) on 16 vCPUs (Intel Xeon).", "r²SCAN single point with band energies, 2 runs (60 atoms, 18 k-points): 16 s (bands at 63 k-points) and 19 s (bands at 29 k-points) on 16 vCPUs.", "r²SCAN+SOC single point with band energies (60 atoms, 18 k-points, with a search for the band edges over many further k-points): 26 s on 16 vCPUs (AMD EPYC).", "Together these used 25 vCPU-minutes."]}}